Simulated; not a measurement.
{"formula": "Sr2SnSe4", "space_group": "Ama2", "property": "electric field gradients and quadrupole couplings", "method": {"name": "r²SCAN+rVV10", "program": "dft", "known_error": "In our tests on 74 crystals, 83 quadrupole couplings of various elements lay typically 10% from the measured ones, and within 25% four times in five, though small ones can be far off."}, "notes": ["The gradients are for atoms at rest. Vzz is the tensor's principal value of largest size. A coupling is the size of eQVzz/h, for the isotope's tabulated quadrupole moment Q (Stone, IAEA, INDC(NDS)-0833, 2021). A site's number counts its element's sites in the structure's order.", "Spin–orbit coupling is left out, which can move the gradients at and beside Sn. In our tests it moved some heavy elements' by next to nothing, and Bi's in Bi₂Se₃ by over half.", "The remaining notes are on the crystal's structure and ground state.", "The gap in r²SCAN+rVV10 is typically 20 to 30% too narrow, by our tests."], "caution": "The crystal's structure or ground state is in some doubt; see the notes after the results.", "values": {"sites": {"Sr1": {"Vzz_1e21_V_per_m2": -5.09, "asymmetry": 0.15, "Vzz_axis": "at 29° to its shortest bond (to Se)", "isotope": "87Sr", "quadrupole_coupling_size_MHz": 37.5, "highest_NQR_line_MHz": 6.24}, "Sr2": {"Vzz_1e21_V_per_m2": -5.96, "asymmetry": 0.17, "Vzz_axis": "at 13° to its shortest bond (to Se)", "isotope": "87Sr", "quadrupole_coupling_size_MHz": 44.0, "highest_NQR_line_MHz": 7.31}, "Sn": {"Vzz_1e21_V_per_m2": 3.53, "asymmetry": 0.38}, "Se1": {"Vzz_1e21_V_per_m2": 31.7, "asymmetry": 0.09}, "Se2": {"Vzz_1e21_V_per_m2": 30.4, "asymmetry": 0.22}, "Se3": {"Vzz_1e21_V_per_m2": 32.1, "asymmetry": 0.16}}}, "structure": {"cell": {"a": 10.462, "b": 10.672, "c": 7.55}, "sites": [["Sr", "4a", 0, 0, 0], ["Sr", "4b", 0.25, 0.1947, 0.4573], ["Sn", "4b", 0.25, 0.2762, 0.9722], ["Se", "4b", 0.25, 0.0655, 0.8095], ["Se", "4b", 0.25, 0.441, 0.7324], ["Se", "8c", 0.052, 0.2753, 0.1654]], "relaxed_in": "r²SCAN+rVV10", "starting_structure": "a calculated one, made by putting other elements into a structure from the Materials Project or the Crystallography Open Database and relaxing it with the learned potential PET-OMat"}, "ground_state": {"method": "r²SCAN+rVV10", "program": "dft", "energy_above_hull_meV_per_atom": 13, "magnetic_order": "none"}, "notes_on_the_results": {"notes": ["The remaining notes are on the crystal's structure and ground state.", "Learned potentials relaxed some other structures of this formula and put them higher, and DFT didn't calculate them, so one may still be lower."]}, "run_times": {"this_property": ["r²SCAN+rVV10 single point with electric field gradients (14 atoms, 96 k-points): 62 s on 4 vCPUs (Intel Xeon)."]}}